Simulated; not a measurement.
{"formula": "Mn4OF6", "space_group": "P4_2/nmc", "property": "refractive index and optical absorption", "method": {"name": "r²SCAN+U by independent particles, moved to HSE06's gap, without excitons, local fields, phonons or spin–orbit coupling", "program": "dft", "known_error": "We have no test on magnets, and in our tests on 54 other crystals with direct gaps over 1.2 eV, it missed the refractive index measured below the gap by 3% on average."}, "notes": ["In a magnet one shift for all transitions is crude, and those within an ion's own shell, which colour many such crystals, are missing. Its magnetic order, with its orbitals, has less symmetry than the given structure, and so adds to any difference between polarisations. Domains, or warmth, would average that part out.", "The onsets share the error of HSE06's gap. We have no test on such salts of divalent manganese, and in our tests on ten ionic halides without moments, to which it gave 4 to 6 eV, HSE06 was 1.1 to 2.6 eV narrower than the measured band gap.", "The remaining notes are on the crystal's structure and ground state.", "In our tests on five chlorides and bromides, the gap in r²SCAN with a U was up to 1.5 eV too narrow. We have tested no fluoride, whose gap may be several eV too narrow.", "r²SCAN+U can choose the wrong magnetic order, or give one to a crystal that really has none."], "caution": "The crystal's structure or ground state is in some doubt; see the notes after the results.", "structure": {"origin_choice": 2, "cell": {"a": 7.169, "c": 5.151}, "sites": [["Mn", "8g", 0.25, 0.0003, 0.0557], ["O", "2a", 0.75, 0.25, 0.75], ["F", "4d", 0.25, 0.25, 0.3325], ["F", "8f", 0.5409, 0.4591, 0.25]], "relaxed_in": "r²SCAN+U (U = 1.7 eV on Mn)", "starting_structure": "a calculated one from the Materials Project"}, "values": {"refractive_index_at_long_wavelengths": 1.61, "electronic_permittivity": 2.61, "refractive_index_at_589_nm": 1.63, "refractive_index_at_589_nm_by_polarisation": {"across c": 1.64, "along c": 1.63}, "birefringence_at_long_wavelengths": 0.011, "birefringence_at_589_nm": 0.012, "abbe_number": 50, "onset_of_direct_absorption_at_1_per_μm_eV": 4.73, "onset_above_band_gap_eV": 0.62, "onset_of_direct_absorption_at_10_per_μm_eV": 6.17, "direct_absorption_at_589_nm_per_μm": 0, "efficiency_of_an_ideal_solar_cell_0.5_μm_thick_by_direct_absorption_percent": 0.0}, "ground_state": {"method": "r²SCAN+U", "program": "dft", "energy_above_hull_meV_per_atom": 4, "magnetic_order": "antiferromagnetic"}, "notes_on_the_results": {"notes": ["Every transition is moved up by 1.08 eV, which makes the least direct gap 4.11 eV, as in HSE06. That is also its band gap.", "The transition across r²SCAN+U's least direct gap, at Γ, is weak: its Kane energy 2|p|²/m is 0.06 eV, as a mean over polarisations (0.09 across c and 0.00 along c). No transition at that point up to 3.0 eV higher has a mean Kane energy of 1 eV.", "Direct absorption that is under 1 per μm, but can still matter in a thick piece, begins at the least direct gap of 4.11 eV.", "The polarisations' onsets lie close together: their spread, from where one reaches 1 per μm to where all do, is 0.06 eV.", "Up to 11 eV, the mean ε₂, smoothed, has peaks of 1.3 at 6.5 eV and 1.5 at 8.8 eV.", "The remaining notes are on the crystal's structure and ground state.", "Learned potentials relaxed some other structures of this formula and put them higher, and DFT didn't calculate them, so one may still be lower.", "In its magnetic order, a distortion shifts atoms by up to 0.02 Å, which is averaged out in the structure that is given."]}, "run_times": {"this_property": ["HSE06 single point with band energies (22 atoms, 24 k-points, bands at 3 k-points, spin-polarised): 70 s on 16 vCPUs (AMD EPYC).", "r²SCAN+U single point with independent-particle optics, 2 runs (22 atoms, 144 k-points, spin-polarised): 76 s (1 k-point for the optics, 74 empty bands) and 15 min (100 empty bands) on 16 vCPUs (AMD EPYC).", "Together these used 4.7 vCPU-hours."]}}